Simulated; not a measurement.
{"step": "Co(Me-amd)2* → Co(CH3NC(CH3)NCH2)(Me-amd)* + H*", "abbreviations": {"Me-amd": "N,N'-dimethylacetamidinate, C4H9N2"}, "face": "Co(0001)", "about": "Part of a network of reactions for the thermal atomic layer deposition of Co on itself. The slab was cut from the crystal at rev-vdW-DF2's lattice (a = 2.478, c = 4.003 Å), and is 6.0 Å thick, with its lowest 50% of atoms held. It's a magnet in rev-vdW-DF2, with up to 1.7 μB on an atom, and the learned potentials that proposed its structures take no spin. In rev-vdW-DF2's tests of this slab with Cl, CO and an adatom, a finer k-mesh than the energies' moved an energy of adsorption by up to 0.02 eV (1.2%), a wider cell (where the site was the same) by 0.01 eV (0.7%), and more held layers by 0.02 eV (0.9%), where the percentages are of those energies' mean size. r²SCAN+rVV10 makes the clean slab a stronger magnet than rev-vdW-DF2 does (1.80 μB an atom against 1.67), and can stand apart on it: counted from CH₄ and H₂, it puts a C atom 0.67 eV higher, against at most 0.13 on the pure metals without spin.", "method": "Plane-wave PAW DFT in our DFT code. rev-vdW-DF2 made the structures and vibrations, from starts that learned potentials proposed, and r²SCAN+rVV10, optB88-vdW and RPBE are single points on those structures. optB88-vdW is close kin to rev-vdW-DF2, so their agreement shows little, and RPBE has no dispersion, so it binds large fragments too weakly. A star marks what is adsorbed. Each fragment is alone in its cell on a clean face, where a film that grows is crowded and rough. Energies are electronic, with no zero-point energy unless they say so. The slab is Co100, with its lowest 50 atoms held, in a cell of 1.33 nm² by 22.5 Å, with a dipole correction. Its k-mesh is 2×2 shifted for structures and 2×2 shifted for energies, which are extrapolated from a Gaussian smearing of 0.2 eV. Each energy had a search for lower electronic states. rev-vdW-DF2's also tested for a magnet, and the other methods have spin only where it found one. Wavenumbers are with the slab held still, so by the reduced mass the stretch of a bond to one of its atoms is too low, by up to about half where that atom is much the lighter. Reactants and products are each at their lowest found, and apart, from runs that aren't among those timed here. For a metal complex that any cycle doses, a whole silane, H2, O2, O3 and N2O, that is only among the forms in which it lands from the gas. Free molecules and solids were relaxed in rev-vdW-DF2 too, in cells and meshes of their own, and each method has one cutoff for them and the slab. Atoms count as bonded within 1.22 times the sum of their covalent radii plus 0.1 Å, and hollows of different stacking aren't told apart.", "search": "The learned potential PET-MAD began 18 scans and 40 guesses with the bonds half made, and refined the lowest, which it also tried at 24 other places. Another learned potential climbed from 32 copies of the lowest tops. DFT tried 2 of the lowest paths, and a lower one may exist. Moves between sites and conformers are taken to be faster than the step. One calculator jumped between all these structures, which is the likely cause of any warning on its trajectory's energy.", "known_errors": ["Against 15 barriers of small molecules on Ru, Rh, Ir and NiAl, derived from measurements (three are those of functionals that match molecular beams, one of them RPBE), the mean absolute error was 0.41 eV (46% of the mean size) in rev-vdW-DF2, 0.50 (55%) in r²SCAN+rVV10, 0.35 (39%) in optB88-vdW and 0.16 (18%) in RPBE. On average rev-vdW-DF2 put the 7 from the gas 0.56 eV (77%) too low, the 5 splittings on the surface 0.29 eV (31%) too low and the 3 recombinations 0.28 eV (22%) too high. In rev-vdW-DF2, 29 differences between them of over 0.2 eV (0.87 on average) were 58% off, and 86% had the right sign. So rev-vdW-DF2 missed our pass mark (0.2 eV and 25%, with differences under 50% off and 85% right in sign). RPBE met it. Trends between faces are barely tested. No measured case had a halogen, a precursor or a large ligand, or was on Mo or a silicide.", "In all 26 whole reactions that were checked against tabulated enthalpies (of metal halides, carbonyls and RuO₄), all four methods put the way from the gaseous precursor to the film too far uphill, by a mean 1.6 to 1.9 eV a molecule (47% to 57% of the mean size). Their spread doesn't show this error, and how it's shared among the steps is unknown.", "A random 162 steps were searched again on PET-MAD alone, about three times as hard and from another seed. In rev-vdW-DF2 its top was over 0.1 eV lower (about 14% of a typical barrier) in 24, and that much higher in 11. Only 10 of the lower ones were converged saddles that lead to the products, and those were at most 0.5 eV lower.", "As a test of the program alone, VASP made r²SCAN+rVV10 single points on the same structures for 1099 steps of smaller fragments without spin. Its barriers differed from our DFT code's by a mean 0.004 eV (0.6% of their mean size), and by at most 0.03."], "outcome": "The top is a saddle that was converged on DFT's forces, with a negative curvature along its mode. DFT relaxations from its two sides gave the structures before and after it. Those could stop at 0.05 eV/Å, so either may be a shelf and no true minimum.", "top_above_the_reactants_eV": {"rev-vdW-DF2": 0.66, "r²SCAN+rVV10": 0.83, "optB88-vdW": 0.78, "RPBE": 1.0, "range": "0.34 eV, 42% of their mean size (0.17 eV without RPBE)"}, "top_above_the_free_molecule_eV": {"rev-vdW-DF2": -2.8, "r²SCAN+rVV10": -2.72, "optB88-vdW": -2.63, "RPBE": 1.11, "range": "3.91 eV, 169% of their mean size (0.17 eV without RPBE)", "signs": "differ, but only by RPBE's"}, "reaction_energy_eV": {"rev-vdW-DF2": -0.06, "r²SCAN+rVV10": 0.13, "optB88-vdW": 0.06, "RPBE": 0.32, "range": "0.38 eV, 267% of their mean size (0.19 eV without RPBE)", "signs": "differ"}, "rates": {"about": "By transition-state theory, at kT/h over the highest in free energy of the top and the two sides, with no tunnelling, diffusion or count of equivalent paths. Where two fragments meet, a constant is per site, and is to be multiplied by both coverages. The adsorbate's atoms vibrate harmonically on a rigid slab, with imaginary modes and those under 50 cm⁻¹ raised to that, which understates the entropy of what is loosely bound.", "°C": [200, 300, 400], "forward": {"rev-vdW-DF2_zero_point_change_to_the_top_eV": -0.18, "rev-vdW-DF2_prefactor_over_the_top_at_300_°C_per_s": "3.9e+12", "log10_rate_constant_per_s": {"rev-vdW-DF2": [7.4, 8.3, 9.0], "r²SCAN+rVV10": [5.6, 6.8, 7.7], "optB88-vdW": [6.1, 7.3, 8.1], "RPBE": [3.8, 5.4, 6.5], "range": [3.6, 2.9, 2.5], "range_without_RPBE": [1.8, 1.5, 1.3]}}, "backward": {"rev-vdW-DF2_zero_point_change_to_the_top_eV": -0.02, "rev-vdW-DF2_prefactor_over_the_top_at_300_°C_per_s": "1.6e+13", "log10_rate_constant_per_s": {"rev-vdW-DF2": [5.6, 7.0, 8.0], "r²SCAN+rVV10": [5.8, 7.2, 8.1], "optB88-vdW": [5.6, 7.0, 8.0], "RPBE": [6.1, 7.4, 8.3], "range": [0.5, 0.4, 0.3], "range_without_RPBE": [0.2, 0.2, 0.1]}}, "from_the_gas": {"about": "Of an ideal gas that is trapped at every collision, and then either leaves or takes this step, on 15 sites a nm².", "collisions_per_site_and_s_at_10_Pa": [5300.0, 4800.0, 4500.0], "log10_chance_per_collision": {"rev-vdW-DF2": [0.0, 0.0, 0.0], "r²SCAN+rVV10": [0.0, 0.0, 0.0], "optB88-vdW": [0.0, 0.0, 0.0], "RPBE": [-22.6, -20.7, -19.4], "range": [22.6, 20.7, 19.4], "range_without_RPBE": [0.0, 0.0, 0.0]}}}, "in_rev-vdW-DF2": {"apart": {"Co(Me-amd)2*": "Co to 3 Co; N to 1 Co (×4); C to 1 Co (×2)", "Co(CH3NC(CH3)NCH2)(Me-amd)*": "Co to 2 Co; C to 1 Co (×3); N to 1 Co (×4)", "H*": "H to 3 Co"}, "along_the_path": {"before": {"eV_against_the_top_on_the_structures_mesh": -0.56, "parting_C13–H14_Å": 1.11, "bonded": "Co to 2 Co; N to 1 Co (×4); C to 1 Co (×2)"}, "top": {"eV_against_the_top_on_the_structures_mesh": 0.0, "parting_C13–H14_Å": 1.49, "bonded": "Co to 2 Co; N to 1 Co (×4); C to 1 Co (×3); H to 1 Co"}, "after": {"eV_against_the_top_on_the_structures_mesh": -0.54, "parting_C13–H14_Å": 2.31, "bonded": "Co to 2 Co; N to 1 Co (×4); C to 1 Co (×3); H to 3 Co"}}, "at_the_top": {"bonds_to_the_slab_Å": {"Co1–Co(s)": [2.34, 2.44], "N6–Co(s)": [1.99], "C7–Co(s)": [2.04], "N12–Co(s)": [2.13], "C13–Co(s)": [2.14], "H14–Co(s)": [1.57], "N21–Co(s)": [1.98], "C22–Co(s)": [2.1], "N27–Co(s)": [1.95]}, "own_bonds_Å": {"Co1–N6": 1.96, "C2–N6": 1.47, "N6–C7": 1.45, "C7–C8": 1.51, "Co1–N12": 1.97, "C7–N12": 1.44, "N12–C13": 1.42, "Co1–N21": 1.89, "C17–N21": 1.46, "N21–C22": 1.45, "C22–C23": 1.51, "Co1–N27": 1.95, "C22–N27": 1.46, "N27–C28": 1.46}, "bader_charge_e": -0.89, "bader_charges_e": {"Co1": 0.75, "C2": 0.32, "N6": -1.0, "C7": 0.5, "C8": 0.02, "N12": -1.05, "C13": 0.26, "C17": 0.32, "N21": -1.0, "C22": 0.47, "C23": 0.02, "N27": -1.0, "C28": 0.33}, "work_function_eV": {"clean": 5.22, "with_it": 3.62}, "d_band_centre_of_the_bonded_atoms_when_clean_eV": -1.39, "moment_of_the_cell_μB": {"clean": 165.6, "with_it": 163.65}, "largest_move_of_a_slab_atom_Å": 0.16, "wavenumbers_cm-1": "934i 73 83 90 123 148 158 162 180 183 205 216 229 235 243 247 257 268 281 298 301 316 322 332 352 360 375 423 443 452 518 521 535 547 556 573 708 718 832 839 868 987 994 1013 1024 1064 1071 1075 1082 1090 1092 1116 1121 1138 1169 1170 1189 1214 1243 1339 1341 1377 1382 1386 1400 1404 1405 1409 1417 1420 1427 1429 1431 1439 1448 1752 2859 2875 2877 2889 2890 2926 2944 2945 2961 2997 3001 3008 3008 3029 3034 3034 3038", "structure_Å": "Co1 0.00 0.00 1.96; C2 -2.37 1.63 3.01; H3 -2.21 1.28 4.04; H4 -3.45 1.79 2.85; H5 -1.87 2.59 2.87; N6 -1.84 0.67 2.03; C7 -2.44 -0.64 1.99; C8 -3.46 -1.02 3.04; H9 -3.01 -1.03 4.05; H10 -3.89 -2.01 2.83; H11 -4.29 -0.31 3.03; N12 -1.28 -1.48 1.82; C13 -1.31 -2.84 2.21; H14 -1.89 -3.97 1.42; H15 -0.30 -3.23 2.41; H16 -2.00 -3.06 3.03; C17 1.05 2.71 2.79; H18 1.12 2.48 3.87; H19 1.86 3.42 2.53; H20 0.10 3.21 2.58; N21 1.15 1.50 1.99; C22 2.38 0.74 2.04; C23 3.42 1.09 3.09; H24 3.01 0.97 4.11; H25 4.30 0.44 2.98; H26 3.76 2.12 2.96; N27 1.85 -0.62 2.02; C28 2.36 -1.59 2.99; H29 1.86 -2.55 2.81; H30 2.16 -1.26 4.02; H31 3.44 -1.76 2.85; Co(s) -0.51 -0.99 -0.10; Co(s) 0.73 1.36 0.06; Co(s) -1.77 1.23 0.13; Co(s) -3.04 -0.89 0.06; Co(s) -1.72 -3.10 0.12; Co(s) 3.19 1.19 0.15; Co(s) 1.98 -0.96 0.11"}}, "notes": ["Whatever has over nine atoms other than H is in a wider cell than the rest. Each energy is taken against its own cell's clean slab.", "In RPBE the reactant lies above the free molecule at this structure, so that method's rates here mean little."], "doubts": ["Some of these results are doubtful; see the notes after them."], "notes_on_the_results": {"doubts": ["Co(Me-amd)2* changes the cell's moment by -1.3 μB in rev-vdW-DF2, but by +1.2 in r²SCAN+rVV10, so their magnetic states may differ.", "Co(CH3NC(CH3)NCH2)(Me-amd)* changes the cell's moment by -2.3 μB in rev-vdW-DF2, but by +1.3 in r²SCAN+rVV10, so their magnetic states may differ.", "The top changes the cell's moment by -1.9 μB in rev-vdW-DF2, but by +1.2 in r²SCAN+rVV10, so their magnetic states may differ.", "Each method takes the free molecule at its own lowest spin, with 1 unpaired electron in rev-vdW-DF2, but 3 in r²SCAN+rVV10. On the surface they all began from rev-vdW-DF2's spin, so one that favours another may bind it too weakly, by up to several tenths of an eV."]}, "run_times": ["a search for a fragment's poses with the learned potential PET-MAD (131 atoms): 2,868 s on 16 vCPUs (AMD EPYC).", "a search for a step's saddles with the learned potential PET-MAD (131 atoms): 1,821 s on 16 vCPUs (AMD EPYC).", "rev-vdW-DF2 search for a saddle and its ends in our DFT code, with the learned potential PET-MAD choosing the steps, 2 runs (131 atoms): 1,979 to 2,174 s each on 16 vCPUs (Intel Xeon).", "rev-vdW-DF2 relaxation of a slab in our DFT code (100 atoms): 225 s on 16 vCPUs (AMD EPYC).", "rev-vdW-DF2 single point on a slab in our DFT code, with a search for lower electronic states, 3 runs (100 to 131 atoms): 259 to 1,091 s each on 16 vCPUs (AMD EPYC, Intel Xeon).", "r²SCAN+rVV10 single point on a slab in our DFT code, with a search for lower electronic states, 2 runs (100 to 131 atoms): 455 to 1,330 s each on 16 vCPUs (AMD EPYC, Intel Xeon).", "optB88-vdW single point on a slab in our DFT code, with a search for lower electronic states, 2 runs (100 to 131 atoms): 285 to 500 s each on 16 vCPUs (AMD EPYC, Intel Xeon).", "RPBE single point on a slab in our DFT code, with a search for lower electronic states, 2 runs (100 to 131 atoms): 281 to 291 s each on 16 vCPUs (AMD EPYC).", "searches for saddles and their ends with a learned potential, and not DFT (131 atoms): 25 s on one shared H100.", "rev-vdW-DF2 force constants of an adsorbate by finite differences in our DFT code, 6 runs (131 atoms): 1,318 to 3,066 s each on 16 vCPUs (AMD EPYC, Intel Xeon)."]}